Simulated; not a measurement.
{"material": "amorphous Ti₁O₁.₇₁N₀.₁₉ on GaN", "family": "amorphous insulators on GaN and silicon carbide", "design": {"channel": "GaN", "host": "Ti", "guest": null, "share": 0.3, "nitrogen": 0.1}, "what": "one cell of amorphous Ti₁O₁.₇₁N₀.₁₉", "formula": "Ti36N6O63", "method": "Quenched from the melt with the learned potential PET-MAD, which also gave the vibrations, and relaxed with its cell in r²SCAN (our DFT code). The gap with vibrations is from one snapshot, so its difference from the gap at rest is noisy. A gap is at Γ. It passes over one filled level for every 20 anions, and up to as many empty ones that are spread over fewer than ten atoms. Our DFT code is version 0.2.0, and VASP is version 6.6.1, in our patched build r10. PET-MAD gives forces in two ways, as the gradient of its energy and by a quicker direct prediction, which needn't agree with it. This cell was quenched with the gradient, and the glasses in the method's own check against measurements with the direct forces. The optical permittivity is from r²SCAN in VASP.", "check_against_measurements": {"summary": "Barriers for holes were compared with 18 photoemission values from three groups, mostly of simple oxides on GaN. A change of insulator within one group's values was 0.63 eV off, against 1.03 eV for predicting no change, but among the metal oxides alone it was hardly better than predicting no change. Barriers for electrons failed the same check (1.6 eV off, no better than no change), and oxynitrides, the interface's own dipole and the other properties are unchecked.", "properties": {"barrier for holes": {"bar": "missed, with an error in a change of 0.63 eV, where 0.5 was allowed and predicting no change gives 1.03", "least_change_taken_as_resolved": "0.65 eV"}}, "failed": {"barrier for electrons": "an error in a change of 1.63 eV, against a bar of 0.50 and 1.60 for predicting no change"}}, "known_limit": "Against 12 measured cases on GaN and SiC, ten of this method's conduction edges were within about 0.8 eV, as often high as low. MgO's was about 3 eV too low, and that of an oxide of Al and Ti 1.5 eV too high. So a change in the barrier for electrons between insulators was no better than predicting none.", "caveats": ["By our own rule, a cell is partly crystallised if its cations' strongest Bragg peak is over half a perfect crystal's. Glassy ones have 0.15 to 0.4 of it, and some lie between.", "The hybrid's gaps of these glasses can miss those of real films by about 2 eV either way. Silica's is 9.9 eV against a measured 8.9 (Afanas'ev and Stesmans, 2000), and MgO's barriers on GaN are 2.3 eV for holes and 0.1 for electrons, against a measured 1.2 and 2.8 (Supardan and colleagues, 2019)."], "quench_ps": 13.8, "partly_crystallised": false, "density_g_cm3": 3.248, "optical_permittivity_zz": 4.869, "gap_ev": {"r2scan": 2.793, "hse06": 3.808, "dielectric_dependent_pbe0": 4.186, "dielectric_dependent_pbe0_with_vibrations": 4.025}, "cations": {"Ti": {"anions_around": 5.167, "median_bond_angstrom": 1.907}}, "largest_force_left_ev_angstrom": 0.046, "structure_from_learned_potential": {"lattice_angstrom": [[11.277, 0.0, 0.0], [0.0, 11.277, 0.0], [0.0, 0.0, 11.277]], "sites_fractional": [["O", 0.5863, 0.7869, 0.417], ["O", 0.9385, 0.4782, 0.4912], ["O", 0.7216, 0.568, 0.6302], ["O", 0.2529, 0.7326, 0.9882], ["O", 0.8612, 0.0851, 0.2131], ["O", 0.0532, 0.1945, 0.0222], ["Ti", 0.7085, 0.167, 0.2764], ["Ti", 0.4193, 0.307, 0.3306], ["Ti", 0.6355, 0.1695, 0.9968], ["O", 0.3092, 0.0429, 0.8497], ["Ti", 0.7847, 0.3911, 0.9874], ["O", 0.2529, 0.001, 0.6234], ["N", 0.7848, 0.4977, 0.8625], ["Ti", 0.185, 0.6692, 0.8648], ["Ti", 0.0997, 0.0547, 0.3766], ["O", 0.4227, 0.2417, 0.5008], ["Ti", 0.6273, 0.8992, 0.5459], ["O", 0.8785, 0.9827, 0.6971], ["O", 0.0621, 0.9272, 0.8184], ["O", 0.4891, 0.8732, 0.9327], ["Ti", 0.353, 0.3139, 0.0667], ["Ti", 0.7893, 0.9537, 0.1308], ["Ti", 0.8692, 0.6065, 0.581], ["O", 0.0094, 0.6926, 0.8669], ["N", 0.5611, 0.2128, 0.3262], ["O", 0.0877, 0.6618, 0.3327], ["Ti", 0.4956, 0.609, 0.4234], ["O", 0.2695, 0.3032, 0.9052], ["O", 0.7726, 0.9223, 0.4942], ["N", 0.4632, 0.5852, 0.586], ["Ti", 0.2212, 0.7203, 0.3882], ["O", 0.2032, 0.6482, 0.5353], ["O", 0.1985, 0.3725, 0.1008], ["O", 0.3198, 0.2285, 0.2162], ["Ti", 0.1034, 0.3344, 0.9485], ["O", 0.4686, 0.1786, 0.0302], ["Ti", 0.4358, 0.0364, 0.9341], ["N", 0.6085, 0.2921, 0.6202], ["O", 0.8375, 0.6705, 0.4273], ["Ti", 0.2691, 0.9395, 0.2103], ["O", 0.5195, 0.4351, 0.7666], ["O", 0.5101, 0.006, 0.4878], ["O", 0.4692, 0.6486, 0.0574], ["Ti", 0.3621, 0.4252, 0.8266], ["Ti", 0.2487, 0.2741, 0.5272], ["Ti", 0.96, 0.5364, 0.8646], ["Ti", 0.9699, 0.3369, 0.6579], ["O", 0.6691, 0.0707, 0.6222], ["O", 0.5031, 0.4399, 0.4222], ["O", 0.6039, 0.5967, 0.272], ["Ti", 0.5834, 0.1731, 0.4936], ["O", 0.4447, 0.4051, 0.1936], ["Ti", 0.5386, 0.91, 0.3044], ["Ti", 0.9222, 0.8478, 0.7805], ["O", 0.9124, 0.7435, 0.6569], ["O", 0.2295, 0.1208, 0.4428], ["O", 0.7847, 0.8366, 0.872], ["O", 0.7261, 0.2622, 0.8878], ["N", 0.2477, 0.7798, 0.7501], ["O", 0.0285, 0.3086, 0.8046], ["O", 0.1104, 0.9876, 0.2088], ["O", 0.9445, 0.4163, 0.0017], ["Ti", 0.7531, 0.6757, 0.2871], ["Ti", 0.6518, 0.538, 0.7727], ["O", 0.7763, 0.8054, 0.1937], ["O", 0.4315, 0.4327, 0.9794], ["O", 0.3294, 0.3635, 0.6607], ["O", 0.5145, 0.8343, 0.1764], ["O", 0.6614, 0.0074, 0.2592], ["O", 0.3406, 0.9666, 0.0698], ["Ti", 0.003, 0.0851, 0.126], ["Ti", 0.6825, 0.1983, 0.7267], ["O", 0.6011, 0.667, 0.8504], ["O", 0.3638, 0.8112, 0.5245], ["O", 0.043, 0.4255, 0.272], ["O", 0.3584, 0.6317, 0.3535], ["O", 0.9278, 0.9647, 0.0473], ["O", 0.9591, 0.5058, 0.7031], ["Ti", 0.3247, 0.6807, 0.6327], ["O", 0.8521, 0.5687, 0.2284], ["O", 0.1229, 0.5034, 0.8992], ["Ti", 0.3289, 0.9644, 0.4883], ["O", 0.6803, 0.0185, 0.0256], ["Ti", 0.5382, 0.5248, 0.1308], ["O", 0.3074, 0.5707, 0.7853], ["O", 0.1934, 0.8992, 0.3957], ["O", 0.2844, 0.7851, 0.2051], ["O", 0.9817, 0.0517, 0.4771], ["O", 0.0927, 0.2844, 0.5761], ["Ti", 0.4763, 0.4067, 0.59], ["Ti", 0.3934, 0.7857, 0.0602], ["Ti", 0.2106, 0.9376, 0.7657], ["Ti", 0.9699, 0.5449, 0.3428], ["O", 0.7134, 0.2492, 0.1183], ["Ti", 0.162, 0.3189, 0.2579], ["O", 0.6717, 0.4778, 0.0673], ["O", 0.3888, 0.9831, 0.3151], ["O", 0.5664, 0.1059, 0.8412], ["O", 0.7524, 0.1673, 0.4333], ["O", 0.6002, 0.844, 0.6922], ["Ti", 0.6269, 0.822, 0.8472], ["O", 0.8449, 0.2249, 0.6574], ["Ti", 0.8425, 0.0576, 0.5633], ["N", 0.255, 0.3602, 0.3935], ["O", 0.0657, 0.1865, 0.2762]]}, "structure_after_r2scan": {"lattice_angstrom": [[11.232, -0.227, 0.116], [-0.227, 11.172, 0.263], [0.116, 0.263, 11.481]], "sites_fractional": [["O", 0.5801, 0.7913, 0.4236], ["O", 0.9347, 0.4651, 0.503], ["O", 0.7221, 0.5734, 0.6325], ["O", 0.2562, 0.7276, 0.9893], ["O", 0.8605, 0.0935, 0.2041], ["O", 0.058, 0.1896, 0.0193], ["Ti", 0.7098, 0.1747, 0.2732], ["Ti", 0.4219, 0.3116, 0.3274], ["Ti", 0.6315, 0.1695, 0.9897], ["O", 0.3066, 0.04, 0.8494], ["Ti", 0.7772, 0.3918, 0.9912], ["O", 0.2683, 0.0134, 0.6215], ["N", 0.7818, 0.5046, 0.8634], ["Ti", 0.187, 0.6677, 0.8681], ["Ti", 0.099, 0.0459, 0.3755], ["O", 0.4234, 0.2398, 0.4972], ["Ti", 0.6189, 0.9008, 0.5491], ["O", 0.8736, 0.9826, 0.6955], ["O", 0.0619, 0.9285, 0.8069], ["O", 0.4857, 0.8696, 0.9357], ["Ti", 0.3537, 0.3166, 0.0637], ["Ti", 0.7847, 0.9607, 0.13], ["Ti", 0.8735, 0.6081, 0.5857], ["O", 0.0111, 0.6917, 0.8641], ["N", 0.5671, 0.2264, 0.3243], ["O", 0.0899, 0.6511, 0.3457], ["Ti", 0.4971, 0.6174, 0.4292], ["O", 0.265, 0.3018, 0.9034], ["O", 0.7669, 0.9239, 0.4995], ["N", 0.4629, 0.5873, 0.587], ["Ti", 0.222, 0.7173, 0.4012], ["O", 0.2007, 0.6414, 0.5474], ["O", 0.203, 0.372, 0.0991], ["O", 0.3252, 0.2311, 0.2177], ["Ti", 0.0987, 0.3317, 0.9374], ["O", 0.4644, 0.1779, 0.0219], ["Ti", 0.4317, 0.0323, 0.9331], ["N", 0.6105, 0.2922, 0.6127], ["O", 0.8485, 0.6675, 0.4317], ["Ti", 0.2666, 0.9341, 0.2106], ["O", 0.5213, 0.4278, 0.7593], ["O", 0.5095, 0.0106, 0.4824], ["O", 0.4711, 0.6469, 0.0687], ["Ti", 0.363, 0.4226, 0.8227], ["Ti", 0.2508, 0.2689, 0.5231], ["Ti", 0.9572, 0.5344, 0.8602], ["Ti", 0.9712, 0.3431, 0.6464], ["O", 0.6642, 0.0728, 0.6209], ["O", 0.5017, 0.4472, 0.4237], ["O", 0.616, 0.6049, 0.2834], ["Ti", 0.5866, 0.1769, 0.4909], ["O", 0.4499, 0.4118, 0.1873], ["Ti", 0.536, 0.9093, 0.3043], ["Ti", 0.9199, 0.8465, 0.7777], ["O", 0.9135, 0.7459, 0.6566], ["O", 0.2277, 0.1174, 0.4365], ["O", 0.7793, 0.8291, 0.8686], ["O", 0.719, 0.2696, 0.8805], ["N", 0.2514, 0.7816, 0.7511], ["O", 0.0263, 0.3148, 0.8004], ["O", 0.1073, 0.9776, 0.2136], ["O", 0.9367, 0.4082, 0.9973], ["Ti", 0.7702, 0.6754, 0.2934], ["Ti", 0.6499, 0.539, 0.7746], ["O", 0.7787, 0.8123, 0.2039], ["O", 0.4329, 0.4317, 0.9669], ["O", 0.3289, 0.3611, 0.6541], ["O", 0.5119, 0.8357, 0.1799], ["O", 0.658, 0.0156, 0.2558], ["O", 0.3395, 0.9633, 0.0704], ["Ti", 0.0064, 0.0808, 0.1278], ["Ti", 0.68, 0.1993, 0.723], ["O", 0.5892, 0.6599, 0.8519], ["O", 0.3609, 0.8141, 0.527], ["O", 0.0427, 0.4151, 0.2801], ["O", 0.3595, 0.6406, 0.3616], ["O", 0.9264, 0.9635, 0.0512], ["O", 0.9633, 0.5105, 0.7014], ["Ti", 0.3246, 0.6786, 0.6373], ["O", 0.8636, 0.5672, 0.2368], ["O", 0.1201, 0.5039, 0.9022], ["Ti", 0.3302, 0.9683, 0.4849], ["O", 0.6791, 0.0186, 0.0217], ["Ti", 0.5545, 0.5375, 0.1483], ["O", 0.3063, 0.5698, 0.7846], ["O", 0.1905, 0.8933, 0.4021], ["O", 0.2769, 0.7793, 0.2075], ["O", 0.9795, 0.05, 0.4761], ["O", 0.0934, 0.2805, 0.5766], ["Ti", 0.4773, 0.4045, 0.5872], ["Ti", 0.3906, 0.7807, 0.0667], ["Ti", 0.214, 0.9403, 0.7589], ["Ti", 0.9734, 0.5313, 0.3516], ["O", 0.7085, 0.2529, 0.1064], ["Ti", 0.1656, 0.3171, 0.255], ["O", 0.6828, 0.4916, 0.077], ["O", 0.3867, 0.98, 0.3127], ["O", 0.5655, 0.1037, 0.8385], ["O", 0.7535, 0.1665, 0.4279], ["O", 0.5912, 0.8422, 0.6958], ["Ti", 0.6202, 0.8166, 0.8481], ["O", 0.8451, 0.2269, 0.6522], ["Ti", 0.8405, 0.0606, 0.5627], ["N", 0.2574, 0.3593, 0.3903], ["O", 0.0712, 0.1787, 0.2699]]}, "run_times": ["r²SCAN and HSE06 on the channel's crystal in our DFT code (4 atoms): 11 s on 16 vCPUs (Intel Xeon).", "melt and quench of the insulator on the channel with PET-MAD, 10 runs (287 atoms): 618 to 3,534 s each on 16 vCPUs (AMD EPYC, Intel Xeon).", "r²SCAN relaxation of the stack in our DFT code, 10 runs (377 atoms): 411 to 953 s each on 16 vCPUs (AMD EPYC, Intel Xeon).", "melt, quench and vibrations of the glass with PET-MAD, on its energy's gradient, 6 runs (105 atoms): 2,239 to 2,509 s each on 4 vCPUs (AMD EPYC).", "r²SCAN relaxation of the glass in our DFT code, 6 runs (105 atoms): 143 to 423 s each on 16 vCPUs (AMD EPYC).", "levels of the glass in our DFT code, once with HSE06 and twice with dielectric-dependent PBE0, 6 runs (105 atoms): 266 to 446 s each on 16 vCPUs (AMD EPYC, Intel Xeon)."]}